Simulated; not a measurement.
{"formula": "CaCu0.5Au1.5Si2", "space_group": "I4/mmm", "property": "random alloy", "of": {"alloy": "Ca(Cu1-xAux)2Si2", "x": 0.75}, "method": {"name": "r²SCAN on a special quasirandom cell of 60 atoms, at 0 K and without the entropy of mixing", "program": "The DFT code, and icet 4.0 for the arrangement", "known_error": "We have no test on such alloys, and in our tests on eight alloys of two metals, the mixing energy missed the measured or fitted one by 17 meV per atom on average, and by 48 in Cu–Au."}, "notes": ["Neither end member was found to have moments, and the cell was calculated without spin.", "The distances are means over each shared site's 4 nearest atoms.", "The formation energy is relative to fcc Ca, fcc Au, fcc Cu and diamond Si."], "values": {"mixing_energy_meV_per_atom": -1.0, "interaction_parameter_eV_per_shared_site": -0.013, "formation_energy_eV_per_atom": -0.492, "density_g_per_cm3": 7.75, "volume_Å3_per_atom": 18.16, "volume_above_vegards_law_percent": 0.2, "mean_nearest_neighbour_distances_Å": {"Cu–Si": 2.46, "Au–Si": 2.54}}, "structure": {"cell": {"a": 4.246, "c": 10.071}, "sites": [["Ca", "2a", 0, 0, 0], [{"Cu": 0.25, "Au": 0.75}, "4d", 0, 0.5, 0.25], ["Si", "4e", 0, 0, 0.385]], "relaxed_in": "r²SCAN", "starting_structure": "one between the relaxed CaCu2Si2 and CaAu2Si2, both begun in the structure of CaCu2Si2, which is a measured one from the Crystallography Open Database"}, "ground_state": {"method": "r²SCAN", "program": "dft", "energy_above_hull_meV_per_atom": 2}, "notes_on_the_results": {"notes": ["The mixing energy takes the end members on the cell's own k-points, and would be −0.5 meV per atom with them on their usual meshes. In our tests on small cells of metals, the k-points left errors of up to 4 meV per atom in the mixing energy.", "The structure is the supercell's average, in CaCu2Si2's symmetry, and the atoms lie up to 0.15 Å from its sites. A learned potential took the relaxation's first steps, and DFT finished it."]}, "run_times": {"this_property": ["r²SCAN single point, 5 runs (5 atoms): from 7 s (128 k-points, spin-polarised) to 10 s (1,125 k-points) on 4 vCPUs (AMD EPYC), summing to 40 s.", "r²SCAN relaxation, 2 runs (5 atoms): 12 s (512 k-points, 6 steps) and 15 s (1,125 k-points, 5 steps) on 4 vCPUs (AMD EPYC).", "r²SCAN single point with band energies (5 atoms, 576 k-points, bands at 284 k-points): 16 s on 4 vCPUs (AMD EPYC).", "The learned potential PET-MAD, first guess at the structure, which DFT may not use (5 atoms): 12 s on 4 vCPUs (AMD EPYC).", "r²SCAN single point, 7 runs (5 atoms): from 6 s (128 k-points, spin-polarised) to 30 s (1,200 k-points) on 4 vCPUs (AMD EPYC), summing to 98 s.", "r²SCAN single point (60 atoms, 100 k-points): 3.1 min on 16 vCPUs (AMD EPYC).", "r²SCAN relaxation, 2 runs (5 atoms, 5 steps): 12 s (400 k-points) and 17 s (972 k-points) on 4 vCPUs (AMD EPYC).", "r²SCAN relaxation (60 atoms, 48 k-points, 4 steps): 2.7 min on 16 vCPUs (AMD EPYC).", "r²SCAN single point with band energies (5 atoms, 512 k-points, bands at 199 k-points): 14 s on 4 vCPUs (AMD EPYC).", "The learned potential PET-MAD, relaxations of the shaken end members, with the choice of their supercell (60 atoms): 29 s on 4 vCPUs (AMD EPYC).", "icet and the learned potential PET-MAD, search for a special quasirandom structure, and its relaxation to start DFT from (60 atoms): 86 s on 4 vCPUs (AMD EPYC).", "Together these used 1.9 vCPU-hours.", "Its runs, timed or not, include those on its pure end members."]}}